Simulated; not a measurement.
{"formula": "Na3CaB5O10", "space_group": "P-1", "property": "relaxed structure and formation energy", "method": {"name": "r²SCAN", "program": "dft", "known_error": "On oxides and halides in our tests, it missed measured formation enthalpies by 0.07 eV per atom and volumes by 1% on average. Its competing phases and elements may have used any of our builds. Put on one zero, their energies agreed within 0.13 meV per atom in nine of ten, but about one magnetic run in fifty ended in another state."}, "notes": ["The hull is built from a list of measured and predicted phases of these elements, in the same method. Most of those were relaxed by a learned potential and then loosely by DFT, which in a few left the potential's cell as it was.", "A label such as Na1 counts that element's sites, in the structure's order.", "The formation energy is relative to bcc Na, fcc Ca, α-rhombohedral B and O₂ molecules.", "The relaxed crystal is itself among the listed phases, one from the Materials Project.", "The gap in r²SCAN is typically 20 to 30% too narrow, by our tests."], "values": {"formation_energy_eV_per_atom": -2.616, "energy_above_hull_meV_per_atom": 3, "cohesive_energy_eV_per_atom": 6.02, "band_gap_eV": 5.08, "gap_is_direct": false, "least_direct_gap_eV": 5.18, "density_g_per_cm3": 2.44, "volume_Å3_per_atom": 11.57, "magnetic_order": "none", "dimensions_of_bonding": 3, "is_polar": false, "nearest_neighbours_Å": {"B–O": 1.31, "Na–O": 2.22, "Ca–O": 2.25}, "neighbours": {"Na1 and Na3": "6 O at 2.28 to 2.83 Å [more O from 3.10 Å]", "Na2": "5 O at 2.22 to 2.57 Å", "Ca": "6 O at 2.25 to 2.47 Å [1 more O at 3.19 Å]", "B1, B2, B3 and B4": "3 O at 1.31 to 1.42 Å", "B5": "4 O (2 at 1.46, 1 at 1.47 and 1 at 1.49 Å)", "O1": "1 B at 1.33 Å, 2 Ca at 2.32 and 2.35 Å and 1 Na at 2.40 Å", "O2 and O10": "2 B at 1.40 to 1.42 Å (122° apart) and 1 Na at 2.36 to 2.49 Å", "O3": "1 B at 1.31 Å and 3 Na (1 at 2.22, 1 at 2.28 and 1 at 2.48 Å)", "O4": "1 B at 1.32 Å, 1 Ca at 2.25 Å and 3 Na (2 at 2.55 and 1 at 2.79 Å)", "O5 and O6": "2 B at 1.39 to 1.49 Å (123 to 124° apart), 1 Ca at 2.41 to 2.47 Å and 1 Na at 2.48 to 2.55 Å", "O7": "1 B at 1.33 Å, 1 Ca at 2.27 Å and 2 Na at 2.45 and 2.57 Å", "O8": "2 B at 1.39 and 1.46 Å (125° apart) and 2 Na at 2.32 and 2.45 Å", "O9": "2 B at 1.37 and 1.47 Å (125° apart) and 2 Na at 2.38 and 2.83 Å"}, "shortest_distances_of_other_pairs_Å": {"Na–B": 2.75, "Na–Na": 3.23, "Ca–Ca": 3.49, "Na–Ca": 3.61}, "lowest_mixture_of_other_formulas": [{"formula": "NaBO2", "space_group": "R-3c", "share_of_atoms": 0.632, "formation_energy_eV_per_atom": -2.435, "structure_is_from": "the Materials Project"}, {"formula": "CaB2O4", "space_group": "Pccn", "share_of_atoms": 0.368, "formation_energy_eV_per_atom": -2.935, "structure_is_from": "the Materials Project"}], "energy_above_that_mixture_meV_per_atom": 3}, "measured": ["Measured: density 2.437 g/cm³ (triclinic, calculated from X-ray cell, X-ray diffraction).", "Measured: density 2.429 g/cm³ (single crystal, calculated from X-ray cell, X-ray diffraction)."], "structure": {"cell": {"a": 7.297, "b": 7.541, "c": 9.712, "alpha": 69.72, "beta": 80.8, "gamma": 61.25}, "sites": [["Na", "2i", 0.0283, 0.2349, 0.2498], ["Na", "2i", 0.2887, 0.7216, 0.4496], ["Na", "2i", 0.4518, 0.7069, 0.8261], ["Ca", "2i", 0.0384, 0.749, 0.1165], ["B", "2i", 0.2165, 0.0579, 0.6003], ["B", "2i", 0.2648, 0.3677, 0.4395], ["B", "2i", 0.3161, 0.3887, 0.913], ["B", "2i", 0.3465, 0.8947, 0.1288], ["B", "2i", 0.3473, 0.2354, 0.7102], ["O", "2i", 0.1419, 0.0069, 0.0994], ["O", "2i", 0.2013, 0.2108, 0.4616], ["O", "2i", 0.1995, 0.8853, 0.6189], ["O", "2i", 0.2176, 0.5439, 0.9721], ["O", "2i", 0.2255, 0.3697, 0.8068], ["O", "2i", 0.2511, 0.0997, 0.7217], ["O", "2i", 0.259, 0.505, 0.3075], ["O", "2i", 0.3388, 0.3742, 0.5602], ["O", "2i", 0.4322, 0.8969, 0.244], ["O", "2i", 0.4756, 0.7599, 0.0467]], "relaxed_in": "r²SCAN", "before_relaxation": {"source": "a calculated one from the Materials Project", "space_group": "P-1", "cell": {"a": 7.253, "b": 7.484, "c": 9.703, "alpha": 69.55, "beta": 80.6, "gamma": 61.33}, "sites": [["Na", "2i", 0.0274, 0.2398, 0.2496], ["Na", "2i", 0.2886, 0.7196, 0.4499], ["Na", "2i", 0.4554, 0.7034, 0.8281], ["Ca", "2i", 0.0392, 0.748, 0.1168], ["B", "2i", 0.2172, 0.0525, 0.6022], ["B", "2i", 0.2649, 0.3655, 0.4405], ["B", "2i", 0.3213, 0.3831, 0.9146], ["B", "2i", 0.34, 0.9002, 0.1305], ["B", "2i", 0.3508, 0.2307, 0.7108], ["O", "2i", 0.1345, 0.0132, 0.1021], ["O", "2i", 0.1992, 0.2086, 0.4636], ["O", "2i", 0.202, 0.8777, 0.6212], ["O", "2i", 0.2223, 0.5347, 0.9775], ["O", "2i", 0.2301, 0.3654, 0.808], ["O", "2i", 0.2535, 0.0943, 0.7232], ["O", "2i", 0.2584, 0.5045, 0.3085], ["O", "2i", 0.3415, 0.3706, 0.5607], ["O", "2i", 0.4277, 0.9026, 0.2444], ["O", "2i", 0.4679, 0.7638, 0.0484]]}}, "notes_on_the_results": {"notes": ["DFT reaches this structure both by itself and after a learned potential has taken the relaxation's first steps. No distortion of lower symmetry was looked for, except any that an order of spins or orbitals brings, so the crystal may be unstable against one.", "Through its 6 O, Na1 shares edges with 1 Na, 1 Ca and 2 B, and corners with 3 Na (Na–O–Na 80 to 169°), 2 Ca and 5 B. Through its 5 O, Na2 shares edges with 1 Na and 2 B, and corners with 4 Na (Na–O–Na 80 to 124°), 1 Ca and 4 B. Through its 6 O, Na3 shares edges with 2 Na, 1 Ca and 2 B, and corners with 3 Na (Na–O–Na 115 to 169°), 2 Ca and 4 B. Through its 6 O, Ca shares edges with 2 Na, 1 Ca and 1 B, and corners with 5 Na and 6 B. Through its 3 to 4 O, each B shares edges with 1 to 2 Na and 0 to 1 Ca, and corners with 1 to 4 Na, 0 to 2 Ca and 2 to 4 B (B–O–B 122 to 125°).", "Another structure of this formula, one from the Materials Project in space group P-1 too, lies 1 meV per atom below the crystal, which counts as a tie, and has nearly the same volume.", "No moments survive from a start with parallel spins.", "The band gap is indirect, from the zone-boundary point k = (0.5, 0, −0.5) to Γ. The least direct gap lies at Γ. Here k is in the reciprocal axes of the conventional cell."]}, "run_times": {"relaxation_and_ground_state": ["The learned potential PET-MAD, first guess at the structure, which DFT may not use (38 atoms): 20 s on 4 vCPUs (AMD EPYC).", "r²SCAN single point, 3 runs (38 atoms): from 19 s to 20 s (both of those: 24 k-points, spin-polarised) on 16 vCPUs (AMD EPYC), summing to 58 s.", "r²SCAN relaxation, 2 runs (38 atoms): 13 s (18 k-points, 5 steps) and 20 s (24 k-points, 7 steps) on 16 vCPUs (AMD EPYC).", "r²SCAN single point with band energies, 2 runs (38 atoms, 24 k-points): 15 s (bands at 29 k-points) and 31 s (bands at 105 k-points) on 16 vCPUs (AMD EPYC).", "Together these used 38 vCPU-minutes."]}}